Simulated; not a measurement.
{"formula": "BaGa4O7", "space_group": "Pmn2_1", "property": "thermal expansion", "method": {"name": "the quasi-harmonic approximation to first order (Grüneisen's relation), by finite displacements in r²SCAN", "program": "The DFT code for the forces and stresses, with our own scripts for the phonons and their sums", "known_error": "In our test of r²SCAN on 31 insulators without moments, mostly simple and all bonded in three dimensions, the mean coefficient near 300 K was typically 9% from the measured one, and nine in ten were within 20%, while the seven whose axes were compared, all uniaxial, were typically 1 × 10⁻⁶/K off along an axis and 4 at worst, which a crystal that expands more may exceed."}, "notes": ["The phonons are frozen waves at 9 special wavevectors, in supercells of up to 96 atoms, with the crystal pulled and pushed by up to 0.8%.", "The modes and the stiffness are kept as at 0 K, so above 300 K a real crystal's coefficient usually rises further than these do.", "The full quasi-harmonic approximation, which lets the crystal soften as it swells and here, as a simplification, takes each frequency as a straight line in the strain, tends to overshoot in insulators.", "The listed modes are at the volume of 0 K, and their Grüneisen parameters are for pressure from all sides. A single mode's is less sure than a group's, above all at a low frequency.", "Left out are defects, melting and other changes of phase, and any anharmonicity beyond the modes' shift with strain.", "A mean coefficient is over the directions, and at one temperature unless a range is named. The bulk moduli are Reuss's bound. Those at 0 and 300 K are the static lattice's at those temperatures' volumes, so they have only the softening that comes from swelling. The modes are grouped by frequency, and their Grüneisen parameters are weighted by heat capacity. Those, the thermal pressures and any compliances are at the volume of 0 K with zero-point motion, and the mean coefficient is the thermal pressure over three times the modulus there.", "Wavevectors q are in the reciprocal axes of the conventional cell.", "The remaining notes are on the crystal's structure and ground state.", "The gap in r²SCAN is typically 20 to 30% too narrow, by our tests."], "caution": "Some of these results are doubtful; see the notes after them.", "values": {"mean_linear_expansion_at_300_K_1e-6_per_K": 7.1, "expansion_by_axis_at_300_K_1e-6_per_K": {"a": 0.3, "b": 6.8, "c": 14.2}, "thermal_pressure_by_axis_at_300_K_MPa_per_K": {"a": 0.45, "b": 0.82, "c": 1.2}, "compliances_at_0_K_per_TPa": {"S11": 14.2, "S22": 14.7, "S33": 14.8, "S12": -3.93, "S13": -2.37, "S23": -2.91}, "mean_linear_expansion_by_temperature_1e-6_per_K": {"100 K": 3.7, "200 K": 5.8, "300 K": 7.1, "400 K": 7.8, "500 K": 8.1, "700 K": 8.5, "1000 K": 8.7, "1300 K": null}, "mean_linear_expansion_from_300_to_1000_K_1e-6_per_K": 8.3, "fully_quasi_harmonic_expansion_at_300_K_1e-6_per_K": 7.3, "mean_gruneisen_parameter_at_300_K": 0.39, "mean_frequency_by_third_of_the_modes_cm-1": {"lowest": 107, "middle": 306, "highest": 655}, "gruneisen_parameter_by_third_of_the_modes": {"lowest": 0.4, "middle": 0.4, "highest": 0.3}, "part_of_mean_expansion_by_third_of_the_modes_1e-6_per_K": {"lowest": 3.3, "middle": 2.7, "highest": 1.2}, "thermal_pressure_at_300_K_MPa_per_K": 0.84, "zero_point_swelling_percent_of_volume": 0.58, "volume_at_300_K_Å3_per_atom": 14.4, "density_at_300_K_g_per_cm3": 5.08, "static_bulk_modulus_GPa": 41, "bulk_modulus_at_0_K_GPa": 40, "bulk_modulus_at_300_K_GPa": 39, "heat_capacity_at_constant_pressure_at_300_K_J_per_K_mol_atoms": 19.0, "specific_heat_at_300_K_J_per_g_K": 0.431, "calculated_wavevectors": [{"at": "q = (1/2, 0, 0)", "percent_of_zone": 6.2, "modes_as_cm-1_and_gruneisen_parameter": [[24, 0.9], [24, 0.9], [32, 0.8], [32, 0.8], [51, 0.9], [51, 0.9], [56, 1.0], [56, 1.0], [87, 0.6], [87, 0.6], [99, 0.8], [99, 0.8], [113, -0.1], [113, -0.1], [130, 0.4], [130, 0.4], [142, 0.1], [142, 0.1], [152, 0.4], [152, 0.4], [172, 0.48], [172, 0.48], [190, 0.06], [190, 0.06], [202, 0.03], [202, 0.03], [215, 0.26], [215, 0.26], [223, -0.33], [223, -0.33], [238, 0.27], [238, 0.27], [262, 0.13], [262, 0.13], [264, 0.14], [264, 0.14], [282, 0.08], [282, 0.08], [300, 0.16], [300, 0.16], [312, 1.48], [312, 1.48], [368, 1.14], [368, 1.14], [493, 0.59], [493, 0.59], [513, 0.43], [513, 0.43], [530, 0.78], [530, 0.78], [543, 0.78], [543, 0.78], [560, 0.64], [560, 0.64], [595, 0.16], [595, 0.16], [601, 0.33], [601, 0.33], [616, 0.33], [616, 0.33], [652, 0.18], [652, 0.18], [718, 0.01], [718, 0.01], [736, -0.03], [736, -0.03], [750, 0.0], [750, 0.0], [774, 0.17], [774, 0.17], [790, 0.16], [790, 0.16]]}, {"at": "q = (1/2, 1/4, 0)", "percent_of_zone": 12.5, "modes_as_cm-1_and_gruneisen_parameter": [[43, 0.5], [43, 0.5], [48, 0.9], [48, 0.9], [64, 1.5], [64, 1.5], [69, 1.0], [69, 1.0], [81, 0.7], [81, 0.7], [94, 0.1], [94, 0.1], [107, 0.2], [107, 0.2], [129, 0.2], [129, 0.2], [140, 0.3], [140, 0.3], [155, 0.3], [155, 0.3], [171, 0.33], [171, 0.33], [188, 0.13], [188, 0.13], [204, 0.2], [204, 0.2], [213, 0.03], [213, 0.03], [222, 0.17], [222, 0.17], [242, 0.05], [242, 0.05], [256, 0.31], [256, 0.31], [269, 0.17], [269, 0.17], [281, 0.17], [281, 0.17], [289, 0.11], [289, 0.11], [327, 1.14], [327, 1.14], [377, 1.16], [377, 1.16], [494, 0.58], [494, 0.58], [508, 0.66], [508, 0.66], [516, 0.64], [516, 0.64], [529, 0.65], [529, 0.65], [574, 0.62], [574, 0.62], [597, 0.24], [597, 0.24], [618, 0.33], [618, 0.33], [631, 0.3], [631, 0.3], [649, 0.2], [649, 0.2], [717, 0.05], [717, 0.05], [731, 0.08], [731, 0.08], [749, -0.02], [749, -0.02], [764, 0.09], [764, 0.09], [784, 0.09], [784, 0.09]]}, {"at": "q = (1/2, 1/2, 0)", "percent_of_zone": 6.2, "modes_as_cm-1_and_gruneisen_parameter": [[57, 1.8], [57, 1.8], [60, 2.9], [60, 2.9], [66, 1.3], [66, 1.3], [74, 0.3], [74, 0.3], [82, -0.1], [82, -0.1], [102, 0.1], [102, 0.1], [106, 0.0], [106, 0.0], [122, 0.0], [122, 0.0], [150, 0.4], [150, 0.4], [154, -0.1], [154, -0.1], [177, 0.09], [177, 0.09], [181, 0.15], [181, 0.15], [190, 0.49], [190, 0.49], [215, 0.1], [215, 0.1], [222, 0.09], [222, 0.09], [243, 0.28], [243, 0.28], [249, 0.3], [249, 0.3], [265, 0.01], [265, 0.01], [279, 0.35], [279, 0.35], [280, 0.06], [280, 0.06], [338, 0.98], [338, 0.98], [381, 1.17], [381, 1.17], [494, 0.63], [494, 0.63], [502, 0.63], [502, 0.63], [512, 0.74], [512, 0.74], [528, 0.53], [528, 0.53], [580, 0.53], [580, 0.53], [599, 0.35], [599, 0.35], [624, 0.3], [624, 0.3], [640, 0.23], [640, 0.23], [644, 0.25], [644, 0.25], [715, 0.11], [715, 0.11], [728, 0.1], [728, 0.1], [749, -0.05], [749, -0.05], [759, 0.05], [759, 0.05], [783, 0.07], [783, 0.07]]}, {"at": "q = (1/2, 0, 1/4)", "percent_of_zone": 12.5, "modes_as_cm-1_and_gruneisen_parameter": [[40, 0.8], [40, 0.8], [48, 0.4], [48, 0.4], [64, 0.1], [64, 0.1], [73, 1.4], [73, 1.4], [83, 0.8], [83, 0.8], [93, 0.2], [93, 0.2], [107, -0.2], [107, -0.2], [123, -0.1], [123, -0.1], [131, 0.1], [131, 0.1], [152, 0.1], [152, 0.1], [161, 0.3], [161, 0.3], [182, 0.04], [182, 0.04], [202, 0.07], [202, 0.07], [212, 0.09], [212, 0.09], [230, 0.24], [230, 0.24], [244, 0.14], [244, 0.14], [262, 0.23], [262, 0.23], [265, 0.3], [265, 0.3], [275, 0.22], [275, 0.22], [297, 0.09], [297, 0.09], [338, 1.31], [338, 1.31], [369, 1.11], [369, 1.11], [494, 0.67], [494, 0.67], [509, 0.66], [509, 0.66], [529, 0.72], [529, 0.72], [537, 0.74], [537, 0.74], [570, 0.55], [570, 0.55], [596, 0.32], [596, 0.32], [609, 0.32], [609, 0.32], [631, 0.18], [631, 0.18], [653, 0.14], [653, 0.14], [714, 0.05], [714, 0.05], [734, -0.01], [734, -0.01], [743, 0.1], [743, 0.1], [774, 0.06], [774, 0.06], [776, 0.1], [776, 0.1]]}, {"at": "q = (1/2, 1/4, 1/4)", "percent_of_zone": 25.0, "modes_as_cm-1_and_gruneisen_parameter": [[42, 1.2], [52, 0.0], [53, 1.1], [53, 1.3], [65, 0.8], [65, 1.9], [74, 0.4], [75, 0.1], [84, 0.7], [85, 0.1], [99, 0.1], [104, -0.3], [106, -0.1], [113, 0.2], [122, -0.1], [124, 0.5], [131, -0.2], [136, 0.3], [146, -0.1], [148, 0.4], [161, 0.2], [165, 0.2], [182, 0.06], [185, -0.03], [196, 0.12], [199, 0.08], [208, 0.08], [218, 0.07], [221, 0.3], [225, 0.17], [238, 0.02], [239, 0.11], [248, 0.34], [255, 0.29], [259, 0.35], [263, 0.19], [278, 0.28], [279, 0.22], [288, 0.44], [290, 0.25], [352, 1.07], [353, 1.05], [379, 1.08], [383, 1.06], [493, 0.67], [495, 0.69], [503, 0.66], [505, 0.73], [523, 0.66], [523, 0.71], [535, 0.6], [539, 0.63], [572, 0.64], [581, 0.63], [594, 0.2], [598, 0.21], [610, 0.28], [614, 0.33], [629, 0.24], [633, 0.2], [649, 0.19], [658, 0.16], [712, 0.08], [715, 0.13], [727, 0.04], [733, 0.08], [742, 0.0], [745, 0.02], [768, 0.05], [768, 0.05], [780, 0.08], [780, 0.08]]}, {"at": "q = (1/2, 1/2, 1/4)", "percent_of_zone": 12.5, "modes_as_cm-1_and_gruneisen_parameter": [[53, 2.3], [53, 2.3], [58, 1.4], [58, 1.4], [65, 1.7], [65, 1.7], [79, -0.2], [79, -0.2], [91, -0.1], [91, -0.1], [107, -0.3], [107, -0.3], [114, -0.1], [114, -0.1], [118, 0.5], [118, 0.5], [136, -0.2], [136, -0.2], [148, -0.1], [148, -0.1], [167, 0.2], [167, 0.2], [184, 0.33], [184, 0.33], [196, -0.02], [196, -0.02], [210, 0.13], [210, 0.13], [222, 0.19], [222, 0.19], [230, 0.08], [230, 0.08], [245, -0.06], [245, -0.06], [250, 0.51], [250, 0.51], [278, 0.2], [278, 0.2], [286, 0.58], [286, 0.58], [363, 0.93], [363, 0.93], [389, 1.06], [389, 1.06], [493, 0.7], [493, 0.7], [499, 0.7], [499, 0.7], [522, 0.67], [522, 0.67], [537, 0.56], [537, 0.56], [581, 0.65], [581, 0.65], [597, 0.19], [597, 0.19], [614, 0.27], [614, 0.27], [630, 0.25], [630, 0.25], [654, 0.2], [654, 0.2], [712, 0.15], [712, 0.15], [728, 0.07], [728, 0.07], [744, -0.02], [744, -0.02], [766, 0.05], [766, 0.05], [781, 0.07], [781, 0.07]]}, {"at": "q = (1/2, 0, 1/2)", "percent_of_zone": 6.2, "modes_as_cm-1_and_gruneisen_parameter": [[50, 0.3], [50, 0.3], [55, 2.4], [55, 2.4], [64, 1.6], [64, 1.6], [79, 0.4], [79, 0.4], [95, -0.2], [95, -0.2], [101, 0.2], [101, 0.2], [104, -0.2], [104, -0.2], [109, -0.7], [109, -0.7], [131, -0.2], [131, -0.2], [145, -0.2], [145, -0.2], [162, 0.1], [162, 0.1], [174, 0.35], [174, 0.35], [197, 0.12], [197, 0.12], [205, 0.16], [205, 0.16], [234, 0.07], [234, 0.07], [241, 0.22], [241, 0.22], [252, 0.22], [252, 0.22], [264, 0.65], [264, 0.65], [284, 0.06], [284, 0.06], [286, 0.13], [286, 0.13], [359, 1.2], [359, 1.2], [366, 1.11], [366, 1.11], [499, 0.78], [499, 0.78], [501, 0.66], [501, 0.66], [528, 0.76], [528, 0.76], [538, 0.68], [538, 0.68], [575, 0.51], [575, 0.51], [596, 0.28], [596, 0.28], [607, 0.36], [607, 0.36], [641, 0.17], [641, 0.17], [654, 0.1], [654, 0.1], [711, 0.1], [711, 0.1], [732, 0.03], [732, 0.03], [740, 0.1], [740, 0.1], [769, 0.02], [769, 0.02], [777, 0.08], [777, 0.08]]}, {"at": "q = (1/2, 1/4, 1/2)", "percent_of_zone": 12.5, "modes_as_cm-1_and_gruneisen_parameter": [[45, 0.6], [45, 0.6], [55, 1.8], [55, 1.8], [63, 1.3], [63, 1.3], [77, 0.4], [77, 0.4], [95, 0.0], [95, 0.0], [103, 0.1], [103, 0.1], [115, -0.5], [115, -0.5], [119, -0.3], [119, -0.3], [141, 0.1], [141, 0.1], [148, -0.2], [148, -0.2], [153, 0.5], [153, 0.5], [177, -0.05], [177, -0.05], [196, 0.08], [196, 0.08], [202, 0.14], [202, 0.14], [224, 0.07], [224, 0.07], [233, 0.18], [233, 0.18], [242, 0.37], [242, 0.37], [261, 0.27], [261, 0.27], [277, 0.17], [277, 0.17], [289, 0.57], [289, 0.57], [373, 1.05], [373, 1.05], [379, 1.0], [379, 1.0], [495, 0.77], [495, 0.77], [500, 0.7], [500, 0.7], [528, 0.7], [528, 0.7], [543, 0.64], [543, 0.64], [577, 0.58], [577, 0.58], [596, 0.24], [596, 0.24], [604, 0.31], [604, 0.31], [642, 0.18], [642, 0.18], [651, 0.13], [651, 0.13], [710, 0.15], [710, 0.15], [732, 0.03], [732, 0.03], [739, 0.06], [739, 0.06], [771, 0.03], [771, 0.03], [777, 0.07], [777, 0.07]]}, {"at": "q = (1/2, 1/2, 1/2)", "percent_of_zone": 6.2, "modes_as_cm-1_and_gruneisen_parameter": [[36, 2.1], [36, 2.1], [56, 1.0], [56, 1.0], [60, 0.7], [60, 0.7], [81, 0.6], [81, 0.6], [99, 0.6], [99, 0.6], [112, -0.2], [112, -0.2], [115, -0.1], [115, -0.1], [122, -0.2], [122, -0.2], [136, 0.1], [136, 0.1], [161, 0.1], [161, 0.1], [166, 0.1], [166, 0.1], [177, -0.11], [177, -0.11], [192, -0.3], [192, -0.3], [200, 0.34], [200, 0.34], [211, 0.04], [211, 0.04], [225, 0.16], [225, 0.16], [231, 0.16], [231, 0.16], [252, 0.47], [252, 0.47], [274, 0.2], [274, 0.2], [293, 0.73], [293, 0.73], [385, 0.94], [385, 0.94], [390, 0.97], [390, 0.97], [491, 0.75], [491, 0.75], [500, 0.73], [500, 0.73], [529, 0.66], [529, 0.66], [545, 0.61], [545, 0.61], [579, 0.65], [579, 0.65], [596, 0.19], [596, 0.19], [602, 0.26], [602, 0.26], [643, 0.19], [643, 0.19], [648, 0.15], [648, 0.15], [708, 0.19], [708, 0.19], [733, 0.02], [733, 0.02], [737, 0.04], [737, 0.04], [772, 0.05], [772, 0.05], [777, 0.07], [777, 0.07]]}]}, "structure": {"cell": {"a": 13.109, "b": 5.237, "c": 4.985}, "sites": [["Ba", "2a", 0, 0.1772, 0], ["Ga", "4b", 0.1172, 0.6782, 0.4955], ["Ga", "4b", 0.249, 0.1871, 0.4841], ["O", "2a", 0, 0.8244, 0.3799], ["O", "4b", 0.1265, 0.7232, 0.8597], ["O", "4b", 0.1282, 0.3399, 0.4109], ["O", "4b", 0.2319, 0.8505, 0.3551]], "relaxed_in": "r²SCAN", "starting_structure": "a calculated one from the Alexandria database"}, "ground_state": {"method": "r²SCAN", "program": "dft", "energy_above_hull_meV_per_atom": 37, "magnetic_order": "none"}, "notes_on_the_results": {"notes": ["As a check, a set that samples the zone more coarsely (2 special wavevectors, in supercells of up to 96 atoms) gives a mean coefficient of 7.1 × 10⁻⁶/K and a mean Grüneisen parameter of 0.38, both at 300 K. Along an axis the two sets' coefficients differ by up to 0.8 × 10⁻⁶/K. Both sets were chosen by the learned potentials PET-OMAD and PET-MAD, which give 16.7 and 4.8 × 10⁻⁶/K for the mean coefficient at 300 K, on structures that the potentials relaxed and DFT didn't.", "By 1300 K its length along an axis has changed by over 1.7%, beyond which this first-order theory isn't trusted. At face value, and if the crystal stays solid, its mean coefficient is 8.8 × 10⁻⁶/K at 1300 K, which isn't counted as a result.", "In the coarser set of wavevectors, the Grüneisen parameters of the groups of modes differ by up to 0.01, and their mean frequencies by up to 1%.", "Modes with a negative Grüneisen parameter cancel 5% of what the rest adds to the mean coefficient. In the coarser set that share is 4%.", "In DFT the crystal has no imaginary mode at the wavevectors that were calculated for these numbers, near the volume that zero-point motion gives it. It is stable throughout the zone in the learned potentials PET-OMAD and PET-MAD, on structures that the potentials relaxed and DFT didn't.", "A separate calculation of its harmonic spectrum, by frozen waves, found no imaginary mode at its own wavevectors.", "The remaining notes are on the crystal's structure and ground state.", "The crystal lies 37 meV per atom above another structure of this formula, one built by analogy with a form of BaFe₄O₇, in space group P6_3/m."]}, "run_times": {"this_property": ["The learned potential PET-OMAD, relaxation, and quasi-harmonic phonons in supercells (24-atom unit cell): 7.1 min on 4 vCPUs (AMD EPYC).", "The learned potential PET-MAD, relaxation, and quasi-harmonic phonons in supercells (24-atom unit cell): 7.7 min on 4 vCPUs (AMD EPYC).", "The learned potential PET-OMat, relaxation, and quasi-harmonic phonons in supercells (24-atom unit cell): 6.9 min on 4 vCPUs (AMD EPYC).", "r²SCAN single point, 52 runs (24 atoms, 72 k-points): 37 to 62 s each on 4 vCPUs (Intel Xeon), summing to 41 min.", "r²SCAN single point, 1092 runs: from 18 s (48 atoms, 30 k-points) to 3.2 min (96 atoms, 16 k-points) on 16 vCPUs (Intel Xeon), summing to 18 h.", "Together these used 296 vCPU-hours."]}}